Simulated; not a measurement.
{"material": "β-Al₀.₇₅In₀.₂₅GaO₃/β-AlGaO₃ on β-Ga₂O₃(001)", "family": "junctions of β-Ga₂O₃'s alloys", "design": {"substrate": "beta-Ga2O3", "face": "001", "first": "beta-Al0.75In0.25GaO3", "second": "beta-AlGaO3"}, "junction": "β-Al₀.₇₅In₀.₂₅GaO₃/β-AlGaO₃ on β-Ga₂O₃(001)", "structure": "β-gallia", "substrate": "β-Ga₂O₃", "face": "(001)", "method": {"program": "dft", "version": "0.2.0 for most permittivities and relaxations of superlattices", "settings": "PAW at 520 eV. Each layer is relaxed in r²SCAN as a strained bulk crystal. Its band edges are those of a dielectric-dependent hybrid, which is PBE0 with its share of exact exchange set once to the inverse of the layer's electronic permittivity in r²SCAN. r²SCAN adds the shifts from a finer k-mesh and from spin–orbit coupling. The potentials at the atoms of an r²SCAN superlattice line up the two layers, whose middles are held while the interfaces relax, and the barriers are the mean of its two interfaces'."}, "check_against_measurements": {"summary": "The barrier for electrons was compared with 10 measured junctions of β-(Al,Ga)₂O₃ on β-Ga₂O₃ (Bhuiyan et al., 2020, 2021 and 2023; Wakabayashi et al., 2018), each a valence offset from photoemission plus measured gaps, with up to 52% Al, which was rounded to eighths. Its mean error was 0.07 eV in a value and 0.12 eV in a change between two junctions, but nine of the ten come from one laboratory and are uncertain by 0.15 to 0.2 eV, and four are on (100), which isn't offered here since its calculated value depends by up to 0.2 eV on where the alloy's cell is cut. The barrier for holes, on which the type of alignment rests, failed its check, and the face's effect, alloys with In or more Al, other substrates and the gaps are unchecked.", "properties": {"barrier for electrons": {"bar": "met", "least_change_taken_as_resolved": "0.2 eV"}}, "failed": {"barrier for holes": "an error in a change of 0.133 eV, against a bar of 0.06 and 0.125 for predicting no change"}}, "warnings": "An alloy is one small ordered cell, the interfaces are undoped, and the atoms don't vibrate. Whether a layer could be grown, or would relax its strain, separate or take another structure, is untested.", "definitions": "The barrier for electrons is the second layer's conduction edge less the first's, and that for holes is the first's valence edge less the second's. Of the four methods, the last is the result, and the only one that the check against measurements speaks of. The substrate only sets the lattice in the plane. Strain is positive under tension, against a lattice that in an alloy is interpolated linearly between calculated ones.", "barriers_from_the_first_layer_into_the_second_eV": {"r²SCAN": {"electrons": 0.431, "holes": -0.027}, "HSE06": {"electrons": 0.436, "holes": -0.014}, "dielectric-dependent hybrid": {"electrons": 0.484, "holes": 0.064}, "that hybrid with spin–orbit coupling": {"electrons": 0.484, "holes": 0.064}}, "calculated_alignment": "between straddling and staggered, as one barrier is under 0.1 eV", "layers": [{"material": "β-Al₀.₇₅In₀.₂₅GaO₃", "is_an_ordered_model_of_an_alloy": true, "strains_along_the_cell_vectors_in_the_plane_percent": [-0.11, 0.07], "principal_strains_in_the_plane_percent": [-0.11, 0.07], "strain_along_the_growth_percent": 0.21, "mean_bonds_A": {"In–O": 2.134, "Al–O": 1.952, "Ga–O in tetrahedra": 1.848}, "electronic_permittivity_r2scan": 3.5, "share_of_exact_exchange": 0.286, "orbitals_of_the_edges_r2scan": {"valence": {"O 2p": 0.982, "Ga 3d": 0.009}, "conduction": {"O 2s": 0.293, "O 2p": 0.071, "In 5s": 0.152, "Al 3s": 0.125, "Ga 4s": 0.345, "Ga 4p": 0.008}}, "gap_eV": {"r²SCAN": 3.299, "HSE06": 4.403, "dielectric-dependent hybrid": 5.495, "that hybrid with spin–orbit coupling": 5.496}, "structure_before_relaxing_A": {"symbols": ["O", "O", "O", "O", "O", "O", "O", "O", "O", "O", "O", "O", "In", "Al", "Al", "Al", "Ga", "Ga", "Ga", "Ga"], "cell": [[12.254, 0.0, 0.0], [0.0, 3.039, 0.0], [-1.343293, 0.0, 5.632885]], "positions": [[1.874148, 0.0, 0.619617], [8.001148, 1.5195, 0.619617], [5.732758, 0.0, 1.447651], [11.859758, 1.5195, 1.447651], [9.547039, 0.0, 2.461571], [3.420039, 1.5195, 2.461571], [1.363668, 0.0, 3.171314], [7.490668, 1.5195, 3.171314], [5.177949, 0.0, 4.185233], [-0.949051, 1.5195, 4.185233], [9.036559, 0.0, 5.013267], [2.909559, 1.5195, 5.013267], [7.665846, 0.0, 1.768726], [1.538846, 1.5195, 1.768726], [3.244861, 0.0, 3.864159], [9.371861, 1.5195, 3.864159], [10.875765, 0.0, 1.154741], [4.748765, 1.5195, 1.154741], [0.034942, 0.0, 4.478143], [6.161942, 1.5195, 4.478143]]}, "structure_after_relaxing_A": {"symbols": ["O", "O", "O", "O", "O", "O", "O", "O", "O", "O", "O", "O", "In", "Al", "Al", "Al", "Ga", "Ga", "Ga", "Ga"], "cell": [[12.254, 0.0, 0.0], [0.0, 3.039, 0.0], [-1.369982, 0.0, 5.64398]], "positions": [[1.860634, -0.0, 0.684577], [8.053417, 1.5195, 0.452719], [5.545358, 0.0, 1.35863], [11.956589, 1.5195, 1.500526], [9.674796, -0.0, 2.593518], [3.307702, 1.5195, 2.451292], [1.361342, 0.0, 3.170781], [7.562105, 1.5195, 3.339282], [5.035509, 0.0, 4.094743], [-0.94252, 1.5195, 4.248225], [9.186538, 0.0, 5.064156], [2.862041, 1.5195, 4.898845], [7.629882, -0.0, 1.793248], [1.511179, 1.5195, 1.809428], [3.173272, 0.0, 3.794444], [9.465097, 1.5195, 3.966608], [10.953146, -0.0, 1.218955], [4.554467, 1.5195, 1.057027], [0.052986, -0.0, 4.530886], [6.03664, 1.5195, 4.411907]]}}, {"material": "β-AlGaO₃", "is_an_ordered_model_of_an_alloy": true, "strains_along_the_cell_vectors_in_the_plane_percent": [1.85, 2.19], "principal_strains_in_the_plane_percent": [1.85, 2.19], "strain_along_the_growth_percent": -1.2, "mean_bonds_A": {"Al–O": 1.953, "Ga–O in tetrahedra": 1.854}, "electronic_permittivity_r2scan": 3.37, "share_of_exact_exchange": 0.297, "orbitals_of_the_edges_r2scan": {"valence": {"O 2p": 0.987, "Ga 3d": 0.01}, "conduction": {"O 2s": 0.306, "O 2p": 0.055, "Al 3s": 0.208, "Ga 4s": 0.427}}, "gap_eV": {"r²SCAN": 3.703, "HSE06": 4.825, "dielectric-dependent hybrid": 6.044, "that hybrid with spin–orbit coupling": 6.044}, "structure_before_relaxing_A": {"symbols": ["O", "O", "O", "O", "O", "O", "O", "O", "O", "O", "O", "O", "Al", "Al", "Al", "Al", "Ga", "Ga", "Ga", "Ga"], "cell": [[12.254, 0.0, 0.0], [0.0, 3.039, 0.0], [-1.359069, 0.0, 5.479847]], "positions": [[1.872412, 0.0, 0.602783], [7.999412, 1.5195, 0.602783], [5.728703, 0.0, 1.408321], [11.855703, 1.5195, 1.408321], [9.540145, 0.0, 2.394693], [3.413145, 1.5195, 2.394693], [1.354786, 0.0, 3.085154], [7.481786, 1.5195, 3.085154], [5.166228, 0.0, 4.071526], [-0.960772, 1.5195, 4.071526], [9.022519, 0.0, 4.877064], [2.895519, 1.5195, 4.877064], [7.660892, 0.0, 1.720672], [1.533892, 1.5195, 1.720672], [3.234039, 0.0, 3.759175], [9.361039, 1.5195, 3.759175], [10.872531, 0.0, 1.123369], [4.745531, 1.5195, 1.123369], [0.0224, 0.0, 4.356478], [6.1494, 1.5195, 4.356478]]}, "structure_after_relaxing_A": {"symbols": ["O", "O", "O", "O", "O", "O", "O", "O", "O", "O", "O", "O", "Al", "Al", "Al", "Al", "Ga", "Ga", "Ga", "Ga"], "cell": [[12.254, 0.0, 0.0], [0.0, 3.039, 0.0], [-1.439284, 0.0, 5.479322]], "positions": [[1.796307, -0.0, 0.633096], [7.923307, 1.5195, 0.633096], [5.776248, -0.0, 1.439448], [11.903248, 1.5195, 1.439448], [9.463234, 0.0, 2.381078], [3.336234, 1.5195, 2.381078], [1.351483, -0.0, 3.098244], [7.478483, 1.5195, 3.098244], [5.038468, -0.0, 4.039874], [-1.088532, 1.5195, 4.039874], [9.01841, 0.0, 4.846226], [2.89141, 1.5195, 4.846226], [7.634538, -0.0, 1.730602], [1.507538, 1.5195, 1.730602], [3.180178, 0.0, 3.74872], [9.307178, 1.5195, 3.74872], [10.885902, -0.0, 1.147825], [4.758902, 1.5195, 1.147825], [-0.071186, 0.0, 4.331497], [6.055814, 1.5195, 4.331497]]}}], "superlattice": {"thicknesses_A": {"β-Al₀.₇₅In₀.₂₅GaO₃": 14.1, "β-AlGaO₃": 13.7}, "atoms_held": [1, 4, 7, 10, 13, 16, 19, 21, 23, 25, 26, 28, 31, 34, 37, 39, 41, 44, 46, 48, 51, 53, 54, 56, 58, 60, 63, 66, 69, 72, 75, 78, 80, 82, 85, 88, 91, 93, 95, 98], "structure_before_relaxing_A": {"symbols": ["O", "O", "O", "O", "O", "O", "O", "O", "O", "O", "O", "O", "O", "O", "O", "O", "O", "O", "O", "O", "O", "O", "O", "O", "O", "O", "O", "O", "O", "O", "In", "In", "In", "Al", "Al", "Al", "Al", "Al", "Al", "Al", "Ga", "Ga", "Ga", "Ga", "Ga", "Ga", "Ga", "Ga", "Ga", "Ga", "O", "O", "O", "O", "O", "O", "O", "O", "O", "O", "O", "O", "O", "O", "O", "O", "O", "O", "O", "O", "O", "O", "O", "O", "O", "O", "O", "O", "O", "O", "Al", "Al", "Al", "Al", "Al", "Al", "Al", "Al", "Al", "Al", "Ga", "Ga", "Ga", "Ga", "Ga", "Ga", "Ga", "Ga", "Ga", "Ga"], "cell": [[12.254, 0.0, 0.0], [0.0, 3.039, 0.0], [5.230835, 0.0, 27.808255]], "positions": [[1.860634, 0.0, 0.684577], [12.744652, 0.0, 6.328557], [11.37467, 0.0, 11.972537], [8.053417, 1.5195, 0.452719], [6.683435, 1.5195, 6.096699], [5.313453, 1.5195, 11.740679], [5.545358, 0.0, 1.35863], [4.175376, 0.0, 7.00261], [2.805394, 0.0, 12.64659], [11.956589, 1.5195, 1.500526], [10.586607, 1.5195, 7.144506], [9.216625, 1.5195, 12.788486], [9.674796, 0.0, 2.593518], [8.304814, 0.0, 8.237498], [6.934832, 0.0, 13.881478], [3.307702, 1.5195, 2.451292], [1.93772, 1.5195, 8.095272], [12.821738, 1.5195, 13.739252], [1.361342, 0.0, 3.170781], [12.24536, 0.0, 8.814761], [7.562105, 1.5195, 3.339282], [6.192123, 1.5195, 8.983262], [5.035509, 0.0, 4.094743], [3.665527, 0.0, 9.738723], [11.31148, 1.5195, 4.248225], [9.941498, 1.5195, 9.892205], [9.186538, 0.0, 5.064156], [7.816556, 0.0, 10.708136], [2.862041, 1.5195, 4.898845], [13.746059, 1.5195, 10.542825], [7.629882, 0.0, 1.793248], [6.2599, 0.0, 7.437228], [4.889918, 0.0, 13.081208], [1.511179, 1.5195, 1.809428], [12.395197, 1.5195, 7.453408], [11.025215, 1.5195, 13.097388], [3.173272, 0.0, 3.794444], [1.80329, 0.0, 9.438424], [9.465097, 1.5195, 3.966608], [8.095115, 1.5195, 9.610588], [10.953146, 0.0, 1.218955], [9.583164, 0.0, 6.862935], [8.213182, 0.0, 12.506915], [4.554467, 1.5195, 1.057027], [3.184485, 1.5195, 6.701007], [14.068503, 1.5195, 12.344987], [12.306986, 0.0, 4.530886], [10.937004, 0.0, 10.174866], [6.03664, 1.5195, 4.411907], [4.666658, 1.5195, 10.055887], [9.90571, 0.0, 17.482707], [8.466426, 0.0, 22.962029], [3.77871, 1.5195, 17.482707], [14.593426, 1.5195, 22.962029], [13.885651, 0.0, 18.289059], [12.446367, 0.0, 23.768381], [7.758651, 1.5195, 18.289059], [6.319367, 1.5195, 23.768381], [5.318637, 0.0, 19.230689], [16.133353, 0.0, 24.710011], [11.445637, 1.5195, 19.230689], [10.006353, 1.5195, 24.710011], [10.90017, 0.0, 14.468533], [9.460886, 0.0, 19.947855], [8.021602, 0.0, 25.427177], [4.77317, 1.5195, 14.468533], [15.587886, 1.5195, 19.947855], [14.148602, 1.5195, 25.427177], [14.587155, 0.0, 15.410163], [13.147871, 0.0, 20.889485], [11.708587, 0.0, 26.368807], [8.460155, 1.5195, 15.410163], [7.020871, 1.5195, 20.889485], [5.581587, 1.5195, 26.368807], [6.313097, 0.0, 16.216515], [4.873813, 0.0, 21.695837], [15.688529, 0.0, 27.175159], [12.440097, 1.5195, 16.216515], [11.000813, 1.5195, 21.695837], [9.561529, 1.5195, 27.175159], [15.743941, 0.0, 18.580213], [14.304657, 0.0, 24.059535], [9.616941, 1.5195, 18.580213], [8.177657, 1.5195, 24.059535], [12.728865, 0.0, 15.119009], [11.289581, 0.0, 20.598331], [9.850297, 0.0, 26.077653], [6.601865, 1.5195, 15.119009], [5.162581, 1.5195, 20.598331], [15.977297, 1.5195, 26.077653], [6.741305, 0.0, 17.997436], [5.302021, 0.0, 23.476758], [12.868305, 1.5195, 17.997436], [11.429021, 1.5195, 23.476758], [9.477501, 0.0, 15.701786], [8.038217, 0.0, 21.181108], [6.598933, 0.0, 26.66043], [3.350501, 1.5195, 15.701786], [14.165217, 1.5195, 21.181108], [12.725933, 1.5195, 26.66043]]}, "structure_after_relaxing_A": {"symbols": ["O", "O", "O", "O", "O", "O", "O", "O", "O", "O", "O", "O", "O", "O", "O", "O", "O", "O", "O", "O", "O", "O", "O", "O", "O", "O", "O", "O", "O", "O", "In", "In", "In", "Al", "Al", "Al", "Al", "Al", "Al", "Al", "Ga", "Ga", "Ga", "Ga", "Ga", "Ga", "Ga", "Ga", "Ga", "Ga", "O", "O", "O", "O", "O", "O", "O", "O", "O", "O", "O", "O", "O", "O", "O", "O", "O", "O", "O", "O", "O", "O", "O", "O", "O", "O", "O", "O", "O", "O", "Al", "Al", "Al", "Al", "Al", "Al", "Al", "Al", "Al", "Al", "Ga", "Ga", "Ga", "Ga", "Ga", "Ga", "Ga", "Ga", "Ga", "Ga"], "cell": [[12.254, 0.0, 0.0], [0.0, 3.039, 0.0], [5.230835, 0.0, 27.808255]], "positions": [[1.836077, 0.0, 0.688416], [12.744652, 0.0, 6.328557], [11.38821, 0.0, 11.962384], [8.118451, 1.5195, 0.456311], [6.683435, 1.5195, 6.096699], [5.298021, 1.5195, 11.728742], [5.567517, 0.0, 1.414141], [4.175376, 0.0, 7.00261], [2.775541, 0.0, 12.623786], [11.944676, 1.5195, 1.489687], [10.586607, 1.5195, 7.144506], [9.224359, 1.5195, 12.769177], [9.682137, 0.0, 2.602686], [8.304814, 0.0, 8.237498], [6.900312, 0.0, 13.810303], [3.30033, 1.5195, 2.459373], [1.93772, 1.5195, 8.095272], [12.819074, 1.5195, 13.742464], [1.35708, 0.0, 3.171046], [12.24536, 0.0, 8.814761], [7.564696, 1.5195, 3.33987], [6.192123, 1.5195, 8.983262], [5.029267, 0.0, 4.108805], [3.665527, 0.0, 9.738723], [11.313246, 1.5195, 4.250748], [9.941498, 1.5195, 9.892205], [9.186538, 0.0, 5.064156], [7.813078, 0.0, 10.695369], [2.862041, 1.5195, 4.898845], [13.736473, 1.5195, 10.533759], [7.652308, 0.0, 1.788193], [6.2599, 0.0, 7.437228], [4.841691, 0.0, 13.052599], [1.5001, 1.5195, 1.811915], [12.395197, 1.5195, 7.453408], [11.03576, 1.5195, 13.082534], [3.16945, 0.0, 3.800963], [1.80329, 0.0, 9.438424], [9.465495, 1.5195, 3.969011], [8.095115, 1.5195, 9.610588], [10.939308, 0.0, 1.211922], [9.583164, 0.0, 6.862935], [8.213364, 0.0, 12.482373], [4.582987, 1.5195, 1.109556], [3.184485, 1.5195, 6.701007], [14.044744, 1.5195, 12.334677], [12.306986, 0.0, 4.530886], [10.938511, 0.0, 10.166345], [6.03664, 1.5195, 4.411907], [4.664049, 1.5195, 10.043253], [9.925463, 0.0, 17.495959], [8.466426, 0.0, 22.962029], [3.764931, 1.5195, 17.492924], [14.593426, 1.5195, 22.962029], [13.885651, 0.0, 18.289059], [12.4511, 0.0, 23.781699], [7.758651, 1.5195, 18.289059], [6.313621, 1.5195, 23.759447], [5.318637, 0.0, 19.230689], [16.149933, 0.0, 24.729325], [11.445637, 1.5195, 19.230689], [9.998342, 1.5195, 24.695745], [10.88418, 0.0, 14.446508], [9.460886, 0.0, 19.947855], [8.002398, 0.0, 25.410918], [4.784548, 1.5195, 14.602972], [15.587886, 1.5195, 19.947855], [14.171428, 1.5195, 25.411112], [14.572269, 0.0, 15.364925], [13.147871, 0.0, 20.889485], [11.668658, 0.0, 26.363796], [8.51296, 1.5195, 15.440874], [7.020871, 1.5195, 20.889485], [5.616503, 1.5195, 26.397871], [6.363523, 0.0, 16.235685], [4.873813, 0.0, 21.695837], [15.752333, 0.0, 27.221383], [12.441426, 1.5195, 16.205602], [11.000813, 1.5195, 21.695837], [9.483627, 1.5195, 27.127596], [15.743941, 0.0, 18.580213], [14.329282, 0.0, 24.063067], [9.616941, 1.5195, 18.580213], [8.160234, 1.5195, 24.055668], [12.706561, 0.0, 15.089382], [11.289581, 0.0, 20.598331], [9.815279, 0.0, 26.049075], [6.675895, 1.5195, 15.15708], [5.162581, 1.5195, 20.598331], [16.005658, 1.5195, 26.122036], [6.748748, 0.0, 18.014403], [5.302021, 0.0, 23.476758], [12.861223, 1.5195, 17.993737], [11.429021, 1.5195, 23.476758], [9.5076, 0.0, 15.714748], [8.038217, 0.0, 21.181108], [6.624734, 0.0, 26.70728], [3.298984, 1.5195, 15.733826], [14.165217, 1.5195, 21.181108], [12.70684, 1.5195, 26.570635]]}}, "run_times": ["r²SCAN relaxation of a strained layer in the DFT code (20 atoms): 32 s on 16 vCPUs (AMD EPYC).", "r²SCAN bands and permittivity of a strained layer in the DFT code (20 atoms): 79 s on 16 vCPUs (AMD EPYC).", "r²SCAN, HSE06, dielectric-dependent hybrid and spin–orbit levels of a strained layer in the DFT code (20 atoms): 87 s on 16 vCPUs (AMD EPYC).", "r²SCAN relaxation of a strained layer in the DFT code (20 atoms): 17 s on 16 vCPUs (AMD EPYC).", "r²SCAN bands and permittivity of a strained layer in the DFT code (20 atoms): 202 s on 16 vCPUs (AMD EPYC).", "r²SCAN, HSE06, dielectric-dependent hybrid and spin–orbit levels of a strained layer in the DFT code (20 atoms): 48 s on 16 vCPUs (AMD EPYC).", "r²SCAN relaxation of the superlattice (100 atoms): 81 s on 16 vCPUs (AMD EPYC)."]}